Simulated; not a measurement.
{"series": "Binding of L, with a charge of 0, to give Mn(II) with 2 × L, at a net charge of +2", "what_changes": "the ligand L", "about": "These values are gathered from the members' own records, and the series may have further members that aren't given here. A pair of members is compared in the methods that have both. The methods disagree on it if two put it in opposite orders, each by more than any stated margin, and it's otherwise too close to tell if one is within that margin. Signs are counted likewise. A percentage is null where the mean size is within the margin. Agreement between methods doesn't show that they're right.", "quantities": [{"quantity": "log₁₀ K of binding, with 12 outer waters", "methods_and_checks": ["Single points in def2-TZVPD and SMD water, with any CCSD(T) in a local approximation (DLPNO) and near its basis limit, on B3LYP-D4's structures and vibrations of the lowest forms that a learned potential proposed, at 25 °C. Any CCSD(T) has ωB97M-V's outer waters. All methods share their arrangements, which scatter by about 6 kJ/mol a solute, so small differences between members may be chance. Against 553 binding constants that were measured, or follow from measured constants, ωB97M-V's values with 12 outer waters were 2.5 powers of ten off on average (50% of their mean size), with a mean error of +1.8. The other methods' average misses were: PBE0-D3(BJ) 3.3, r²SCAN-D4 2.9, CCSD(T) 2.5 (on 131). Between like-charged cases that differ only in the ion or the ligand, the 2741 changes were off by 67% of their measured mean size, and 92% of the 1754 of a power of ten or more had the right sign. Within one oxidation state, the 2708 changes were off by 67% of their measured mean size, and 92% of the 1736 of a power of ten or more had the right sign. The check of ωB97M-V, whose marks were 2 powers of ten, 50% and 85%, was missed."], "members": [{"member": "1,2,4-triazole, as C₂H₃N₃", "note": "[Mn(C₂H₃N₃)(H₂O)₅]²⁺ + C₂H₃N₃ ⇌ [Mn(C₂H₃N₃)₂(H₂O)₄]²⁺ + H₂O.", "ωB97M-V": 1.0, "PBE0-D3(BJ)": -0.2, "r²SCAN-D4": 0.2}, {"member": "ammonia, as NH₃", "note": "[Mn(NH₃)(H₂O)₅]²⁺ + NH₃ ⇌ [Mn(NH₃)₂(H₂O)₄]²⁺ + H₂O.", "ωB97M-V": 1.6, "PBE0-D3(BJ)": 2.2, "r²SCAN-D4": 1.6}, {"member": "ethanolamine, as C₂H₇NO", "note": "[Mn(C₂H₇NO)(H₂O)₄]²⁺ + C₂H₇NO ⇌ [Mn(C₂H₇NO)₂(H₂O)₂]²⁺ + 2 H₂O. Its record lists a doubt.", "ωB97M-V": 3.4, "PBE0-D3(BJ)": 3.5, "r²SCAN-D4": 2.3}, {"member": "ethylenediamine, as C₂H₈N₂", "note": "[Mn(C₂H₈N₂)(H₂O)₄]²⁺ + C₂H₈N₂ ⇌ [Mn(C₂H₈N₂)₂(H₂O)₂]²⁺ + 2 H₂O. Its record lists a doubt.", "ωB97M-V": 5.1, "PBE0-D3(BJ)": 6.2, "r²SCAN-D4": 4.6}, {"member": "hydroxylamine, as NH₂OH", "note": "[Mn(NH₂OH)(H₂O)₅]²⁺ + NH₂OH ⇌ [Mn(NH₂OH)₂(H₂O)₄]²⁺ + H₂O.", "ωB97M-V": 1.2, "PBE0-D3(BJ)": 0.4, "r²SCAN-D4": 0.6}, {"member": "imidazole, as C₃H₄N₂", "note": "[Mn(C₃H₄N₂)(H₂O)₅]²⁺ + C₃H₄N₂ ⇌ [Mn(C₃H₄N₂)₂(H₂O)₄]²⁺ + H₂O.", "ωB97M-V": 3.0, "PBE0-D3(BJ)": 2.7, "r²SCAN-D4": 2.7}, {"member": "pyrazole, as C₃H₄N₂", "note": "[Mn(C₃H₄N₂)(H₂O)₅]²⁺ + C₃H₄N₂ ⇌ [Mn(C₃H₄N₂)₂(H₂O)₄]²⁺ + H₂O.", "ωB97M-V": 0.3, "PBE0-D3(BJ)": -0.9, "r²SCAN-D4": -0.6}], "agreement": {"margin": 0.5, "all methods": {"on_each_member's_sign": {"agree": 4, "disagree": 0, "too_close_to_tell": 3}, "on_each_pair's_order": {"agree": 17, "disagree": 0, "too_close_to_tell": 4}}, "PBE0-D3(BJ) against ωB97M-V": {"on_each_member's_sign": {"agree": 4, "disagree": 0, "too_close_to_tell": 3}, "on_each_pair's_order": {"agree": 17, "disagree": 0, "too_close_to_tell": 4}, "mean_difference": -0.243, "mean_absolute_difference_as_percent_of_the_mean_size": 34.0, "mean_absolute_difference_in_changes_between_members_as_percent_of_their_mean_size": 54.3}, "r²SCAN-D4 against ωB97M-V": {"on_each_member's_sign": {"agree": 5, "disagree": 0, "too_close_to_tell": 2}, "on_each_pair's_order": {"agree": 18, "disagree": 0, "too_close_to_tell": 3}, "mean_difference": -0.6, "mean_absolute_difference_as_percent_of_the_mean_size": 26.9, "mean_absolute_difference_in_changes_between_members_as_percent_of_their_mean_size": 22.9}}}, {"quantity": "log₁₀ K of binding, with no outer waters", "methods_and_checks": ["Single points in def2-TZVPD and SMD water, with any CCSD(T) in a local approximation (DLPNO) and near its basis limit, on B3LYP-D4's structures and vibrations of the lowest forms that a learned potential proposed, at 25 °C. Each species' form was chosen by ωB97M-V, allowing for outer waters, and so needn't be its lowest without them, or in another method. Against 553 binding constants that were measured, or follow from measured constants, ωB97M-V's values with no outer waters were 9.3 powers of ten off on average (185% of their mean size), with a mean error of +9.3. The other methods' average misses were: PBE0-D3(BJ) 10.0, r²SCAN-D4 10.1, LC-ωPBE-D3(BJ) 10.4, CCSD(T) 9.1 (on 188). Between like-charged cases that differ only in the ion or the ligand, the 2741 changes were off by 121% of their measured mean size, and 93% of the 1754 of a power of ten or more had the right sign. Within one oxidation state, the 2708 changes were off by 120% of their measured mean size, and 93% of the 1736 of a power of ten or more had the right sign. The check of ωB97M-V, whose marks were 2 powers of ten, 50% and 85%, was missed."], "members": [{"member": "1,2,4-triazole, as C₂H₃N₃", "note": "[Mn(C₂H₃N₃)(H₂O)₅]²⁺ + C₂H₃N₃ ⇌ [Mn(C₂H₃N₃)₂(H₂O)₄]²⁺ + H₂O.", "ωB97M-V": -0.2, "PBE0-D3(BJ)": 0.1, "r²SCAN-D4": -0.5, "LC-ωPBE-D3(BJ)": 0.7}, {"member": "ammonia, as NH₃", "note": "[Mn(NH₃)(H₂O)₆]²⁺ + NH₃ ⇌ [Mn(NH₃)₂(H₂O)₄]²⁺ + 2 H₂O.", "ωB97M-V": 7.7, "PBE0-D3(BJ)": 8.9, "r²SCAN-D4": 7.6, "LC-ωPBE-D3(BJ)": 9.5}, {"member": "ethanolamine, as C₂H₇NO", "note": "[Mn(C₂H₇NO)(H₂O)₄]²⁺ + C₂H₇NO ⇌ [Mn(C₂H₇NO)₂(H₂O)₂]²⁺ + 2 H₂O. Its record lists a doubt.", "ωB97M-V": 4.1, "PBE0-D3(BJ)": 4.6, "r²SCAN-D4": 3.9, "LC-ωPBE-D3(BJ)": 5.5}, {"member": "ethylenediamine, as C₂H₈N₂", "note": "[Mn(C₂H₈N₂)(H₂O)₄]²⁺ + C₂H₈N₂ ⇌ [Mn(C₂H₈N₂)₂(H₂O)₂]²⁺ + 2 H₂O. Its record lists a doubt.", "ωB97M-V": 7.3, "PBE0-D3(BJ)": 8.2, "r²SCAN-D4": 7.1, "LC-ωPBE-D3(BJ)": 9.3}, {"member": "hydroxylamine, as NH₂OH", "note": "[Mn(NH₂OH)(H₂O)₅]²⁺ + NH₂OH ⇌ [Mn(NH₂OH)₂(H₂O)₄]²⁺ + H₂O.", "ωB97M-V": 1.6, "PBE0-D3(BJ)": 2.4, "r²SCAN-D4": 2.1, "LC-ωPBE-D3(BJ)": 2.3}, {"member": "imidazole, as C₃H₄N₂", "note": "[Mn(C₃H₄N₂)(H₂O)₅]²⁺ + C₃H₄N₂ ⇌ [Mn(C₃H₄N₂)₂(H₂O)₄]²⁺ + H₂O.", "ωB97M-V": 2.0, "PBE0-D3(BJ)": 2.4, "r²SCAN-D4": 1.9, "LC-ωPBE-D3(BJ)": 3.0}, {"member": "pyrazole, as C₃H₄N₂", "note": "[Mn(C₃H₄N₂)(H₂O)₅]²⁺ + C₃H₄N₂ ⇌ [Mn(C₃H₄N₂)₂(H₂O)₅]²⁺.", "ωB97M-V": -3.0, "PBE0-D3(BJ)": -3.2, "r²SCAN-D4": -2.7, "LC-ωPBE-D3(BJ)": -3.2}], "agreement": {"margin": 0.5, "all methods": {"on_each_member's_sign": {"agree": 6, "disagree": 0, "too_close_to_tell": 1}, "on_each_pair's_order": {"agree": 19, "disagree": 0, "too_close_to_tell": 2}}, "PBE0-D3(BJ) against ωB97M-V": {"on_each_member's_sign": {"agree": 6, "disagree": 0, "too_close_to_tell": 1}, "on_each_pair's_order": {"agree": 19, "disagree": 0, "too_close_to_tell": 2}, "mean_difference": 0.557, "mean_absolute_difference_as_percent_of_the_mean_size": 16.6, "mean_absolute_difference_in_changes_between_members_as_percent_of_their_mean_size": 11.7}, "r²SCAN-D4 against ωB97M-V": {"on_each_member's_sign": {"agree": 6, "disagree": 0, "too_close_to_tell": 1}, "on_each_pair's_order": {"agree": 19, "disagree": 0, "too_close_to_tell": 2}, "mean_difference": -0.0143, "mean_absolute_difference_as_percent_of_the_mean_size": 6.6, "mean_absolute_difference_in_changes_between_members_as_percent_of_their_mean_size": 7.1}, "LC-ωPBE-D3(BJ) against ωB97M-V": {"on_each_member's_sign": {"agree": 6, "disagree": 0, "too_close_to_tell": 1}, "on_each_pair's_order": {"agree": 19, "disagree": 0, "too_close_to_tell": 2}, "mean_difference": 1.09, "mean_absolute_difference_as_percent_of_the_mean_size": 30.9, "mean_absolute_difference_in_changes_between_members_as_percent_of_their_mean_size": 18.8}}}, {"quantity": "the product's shortest bond from the centre to that ligand, in Å", "methods_and_checks": ["B3LYP-D4 in C-PCM water, with no outer waters. Each species' form was chosen by ωB97M-V, allowing for outer waters, and so needn't be its lowest without them, or in another method."], "members": [{"member": "1,2,4-triazole, as C₂H₃N₃", "note": "In [Mn(C₂H₃N₃)₂(H₂O)₄]²⁺.", "B3LYP-D4": 2.212}, {"member": "ammonia, as NH₃", "note": "In [Mn(NH₃)₂(H₂O)₄]²⁺.", "B3LYP-D4": 2.227}, {"member": "ethanolamine, as C₂H₇NO", "note": "In [Mn(C₂H₇NO)₂(H₂O)₂]²⁺.", "B3LYP-D4": 2.235}, {"member": "ethylenediamine, as C₂H₈N₂", "note": "In [Mn(C₂H₈N₂)₂(H₂O)₂]²⁺.", "B3LYP-D4": 2.265}, {"member": "hydroxylamine, as NH₂OH", "note": "In [Mn(NH₂OH)₂(H₂O)₄]²⁺.", "B3LYP-D4": 2.155}, {"member": "imidazole, as C₃H₄N₂", "note": "In [Mn(C₃H₄N₂)₂(H₂O)₄]²⁺.", "B3LYP-D4": 2.184}, {"member": "pyrazole, as C₃H₄N₂", "note": "In [Mn(C₃H₄N₂)₂(H₂O)₅]²⁺.", "B3LYP-D4": 2.176}]}]}